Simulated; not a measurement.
{"formula": "BPO4", "space_group": "I-4", "property": "the gap and the moments in a hybrid functional", "method": {"name": "a hybrid functional, starting from the crystal as relaxed in r²SCAN", "program": "dft", "settings": {"hybrid": "r2SCAN0"}, "run_in": "r²SCAN0", "as_run": ["The DFT code calculated the crystal as relaxed in r²SCAN, with no atom moved, in r²SCAN0, which has 25% exact exchange at every range, with the rest of exchange and correlation from r²SCAN."], "in_general": "Bands and any moments are made self-consistent in the hybrid from the ground state's magnetic order, with atoms held and without spin–orbit coupling. The less a crystal screens, the more exact exchange it needs. In our tests against 125 nonmagnetic solids' measured gaps, HSE06 was mostly nearer where PBE0 gave under 5 eV, which averaged 0.5 too wide. PBE0 was nearer above. Beyond 6.5 eV both fell short. The DFT code gives the levels and the moments, and our own scripts find the band edges among them."}, "notes": ["The DFT code calculated the crystal as relaxed in r²SCAN, with no atom moved, in r²SCAN0, which has 25% exact exchange at every range, with the rest of exchange and correlation from r²SCAN."], "values": {"band_gap_by_r²SCAN0_in_eV": 10.69}, "structure": {"cell": {"a": 4.352, "c": 6.659}, "sites": [["B", "2a", 0, 0, 0], ["P", "2c", 0, 0.5, 0.25], ["O", "8g", 0.1387, 0.2414, 0.1231]], "relaxed_in": "r²SCAN", "starting_structure": "a measured one from the Crystallography Open Database"}, "notes_on_the_results": {"notes": ["Band gap (r²SCAN0): 10.69 eV, indirect, from the zone-boundary point k = (0, 0, 1) to Γ. The least direct gap is 10.93 eV, at Γ. r²SCAN's own gap is 8.26 eV, and its least direct gap is 8.47 eV. Here k is in the reciprocal axes of the conventional cell."]}, "run_times": {"this_calculation": ["r²SCAN0 single point with band energies (6 atoms, 75 k-points, bands at 6 k-points): 16 s on 16 vCPUs (Intel Xeon)."]}}